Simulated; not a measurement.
{"formula": "Rb2Cr(SO4)2·6H2O", "space_group": "P2_1/c", "property": "effective masses", "method": {"name": "r²SCAN+U without spin–orbit coupling or phonons, as the bare bands' conductivity masses, averaged over each edge's carriers at 300 K", "program": "The DFT code and BoltzTraP2 26.3.1"}, "notes": ["A carrier's mass is the harmonic mean over directions.", "The distance to the next band is the least at one k-point, among the states within 0.1 eV of the edge.", "A density-of-states mass is that of one band with both spins which would hold as many carriers.", "The moments are held in their order, which a real crystal may have lost at 300 K. Another order, even of nearly the same energy, can halve or double a heavy mass.", "Values are capped at 50 mₑ. A heavier mass is only rough, and the interpolation's noise can make it far too light.", "These masses can depend strongly on the U, and with the same U two codes differed by a quarter in one of our tests. Real carriers in such a crystal may hop as small polarons, which are left out.", "The remaining notes are on the crystal's structure and ground state.", "In our tests on oxides, the gap in r²SCAN with a U missed measured ones by 0.5 eV on average, and was about as often too wide as too narrow.", "r²SCAN+U can choose the wrong magnetic order, or give one to a crystal that really has none."], "caution": "Some of these results are doubtful; see the notes after them.", "structure": {"cell": {"a": 6.258, "b": 12.404, "c": 9.311, "beta": 104.83}, "sites": [["Rb", "4e", 0.3444, 0.1519, 0.6186], ["Cr", "2a", 0, 0, 0], ["H", "4e", 0.0186, 0.6972, 0.6771], ["H", "4e", 0.0833, 0.6063, 0.7962], ["H", "4e", 0.0866, 0.1225, 0.2392], ["H", "4e", 0.3186, 0.0903, 0.2086], ["H", "4e", 0.3222, 0.6447, 0.5322], ["H", "4e", 0.3376, 0.5654, 0.4023], ["S", "4e", 0.2787, 0.6357, 0.1096], ["O", "4e", 0.019, 0.1239, 0.7996], ["O", "4e", 0.0605, 0.6667, 0.1331], ["O", "4e", 0.1632, 0.1091, 0.1611], ["O", "4e", 0.2492, 0.5724, 0.9719], ["O", "4e", 0.2935, 0.57, 0.4965], ["O", "4e", 0.4017, 0.5684, 0.2369], ["O", "4e", 0.4112, 0.7339, 0.1029]], "relaxed_in": "r²SCAN+U (U = 1 eV on Cr)", "starting_structure": "a measured one from the Crystallography Open Database"}, "values": {"electron_mass_mₑ": "over 50", "electron_masses_by_direction_mₑ": {"along b": "over 50", "along c": "over 50", "normal to the bc plane": "over 50"}, "electron_density_of_states_mass_mₑ": 16, "effective_density_of_conduction_states_at_300_K_per_cm3": 1.6e+21, "conduction_bottom_at": "Γ", "distance_to_the_next_conduction_band_of_its_spin_eV": 0.0, "distance_to_the_conduction_bottom_of_the_other_spin_eV": 0.27, "hole_mass_mₑ": "over 50", "hole_masses_by_direction_mₑ": {"along b": "over 50", "at 2° from c": "over 50", "at 2° from the normal to the bc plane": "over 50"}, "hole_density_of_states_mass_mₑ": 15, "effective_density_of_valence_states_at_300_K_per_cm3": 1.4e+21, "valence_top_at": "Γ", "distance_to_the_next_valence_band_of_its_spin_eV": 0.0, "distance_to_the_valence_top_of_the_other_spin_eV": "over 3"}, "ground_state": {"method": "r²SCAN+U", "program": "dft", "energy_above_hull_meV_per_atom": 26, "magnetic_order": "ferromagnetic", "kind_of_order_is_decided_in_this_method": false}, "notes_on_the_results": {"notes": ["Electrons, whose edge lies at Γ: 230 mₑ along b, 360 along c and 1900 normal to the bc plane, with a harmonic mean of 400. Their density-of-states mass, that of one band with both spins which would hold as many carriers as all their valleys do, is 15.8 mₑ. At the edge's own wavevector, the next band of its spin lies 0.03 eV higher. Among the states within 0.1 eV of the edge, that vertical distance falls to zero. The other spin's edge lies about 0.27 eV higher.", "Holes, whose edge lies at Γ: 130 mₑ along b, 220 at 2° from c and 750 at 2° from the normal to the bc plane, with a harmonic mean of 220. Their density-of-states mass, that of one band with both spins which would hold as many carriers as all their valleys do, is 14.8 mₑ. At the edge's own wavevector, the next band of its spin lies 0.03 eV lower. Among the states within 0.1 eV of the edge, that vertical distance falls to zero. The other spin's edge lies about 3.24 eV lower.", "The gap of these bands, 2.32 eV, is well under HSE06's, 3.89, but HSE06 can overstate the gaps of such compounds, so either may be the nearer.", "The remaining notes are on the crystal's structure and ground state.", "The magnetic order is undecided, since the lowest states are too close to rank with confidence."], "on_the_method": {"known_error": "We have no test on magnets or on bands as narrow as its electrons' and holes', whose masses depend strongly on the functional and the U, and whose real carriers often hop as small polarons."}}, "run_times": {"this_property": ["r²SCAN+U single point with band energies, 4 runs (62 atoms, 72 k-points, spin-polarised): from 77 s (bands at 32 k-points) to 7.0 min (bands at 320 k-points) on 16 vCPUs (Intel Xeon), summing to 18 min.", "BoltzTraP2, band interpolation and Boltzmann transport (62 atoms, 6 bands, 74 irreducible k-points): 2 s on 4 vCPUs (AMD EPYC).", "Together these used 4.8 vCPU-hours."]}}